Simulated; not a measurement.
{"formula": "MgTi3", "space_group": "P-6m2", "property": "electric field gradients and quadrupole couplings", "method": {"name": "r²SCAN", "program": "dft", "known_error": "In our tests on 74 crystals, none a known magnet or with a U, 83 quadrupole couplings lay typically 10% from the measured ones, but small ones can be far off, and in four salts with nearly degenerate d orbitals Fe's Mössbauer splittings were mostly 1.6 to 3 times too large."}, "notes": ["The gradients are for atoms at rest. Vzz is the tensor's principal value of largest size. A coupling is the size of eQVzz/h, for the isotope's tabulated quadrupole moment Q (Stone, IAEA, INDC(NDS)-0833, 2021). A site's number counts its element's sites in the structure's order.", "The gradients are those of the magnetic state, whose order, uneven filling of the orbitals or slight distortion can give a site a gradient or an asymmetry that the structure's symmetry forbids. Where it makes a site's atoms differ, the largest is given. An NQR line leaves out the hyperfine field of that order, which would split it."], "caution": "Some of these results are doubtful; see the notes after them.", "values": {"sites": {"Mg": {"Vzz_1e21_V_per_m2": -2.0, "asymmetry": 0.06, "isotope": "25Mg", "quadrupole_coupling_size_MHz": 9.63, "highest_NQR_line_MHz": 2.89}, "Ti1": {"Vzz_1e21_V_per_m2": 2.21, "asymmetry": 0.25, "Vzz_axis": "along c", "isotope": "49Ti", "quadrupole_coupling_size_MHz": 13.2, "highest_NQR_line_MHz": 2.81}, "Ti2": {"Vzz_1e21_V_per_m2": 2.81, "asymmetry": 0.42, "Vzz_axis": "along c", "isotope": "49Ti", "quadrupole_coupling_size_MHz": 16.8, "highest_NQR_line_MHz": 3.53}}}, "structure": {"cell": {"a": 2.964, "c": 9.699}, "sites": [["Mg", "1a", 0, 0, 0], ["Ti", "1b", 0, 0, 0.5], ["Ti", "2h", "1/3", "2/3", 0.2673]], "relaxed_in": "r²SCAN", "starting_structure": "a calculated one from the Open Quantum Materials Database"}, "ground_state": {"method": "r²SCAN", "program": "dft", "energy_above_hull_meV_per_atom": 103, "magnetic_order": "antiferromagnetic", "kind_of_order_is_decided_in_this_method": false}, "notes_on_the_results": {"notes": ["At Mg, a coarser mesh of k-points may change the gradient by up to a quarter, or by 0.04 × 10²¹ V/m² where it is small.", "The remaining notes are on the crystal's structure and ground state.", "Learned potentials relaxed some other structures of this formula and put them higher, and DFT didn't calculate them, so one may still be lower.", "The magnetic order is undecided, since the lowest states are too close to rank with confidence. DFT often gives a metal weak moments that the real one lacks, so this one's may not be real.", "In its magnetic order, a distortion strains the crystal by up to 1.7% and shifts atoms by up to 0.06 Å, which is averaged out in the structure that is given."]}, "run_times": {"this_property": ["r²SCAN single point with electric field gradients, 2 runs (8 atoms, spin-polarised): 63 s (1,620 k-points) and 1.9 min (3,240 k-points) on 16 vCPUs (AMD EPYC)."]}}